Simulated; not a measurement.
{"formula": "Li2HfF6", "space_group": "P-31m", "property": "point defect", "of": {"defect": "interstitial Li"}, "method": {"name": "HSE06 supercell at one k-point, with the atoms held where r²SCAN left them after a search in PBEsol, and corrected for its size", "program": "VASP 6.6.1, with our DFT code for the band gap and the permittivities, and pydefect 0.10.1 for the correction"}, "notes": ["Charges from +1 to −1 were calculated, in a supercell of 72 atoms whose images lie 9.9 Å apart. There, at one mean-value k-point, away from Γ, VASP relaxed seven defect structures with PBEsol, and then, with r²SCAN, the best at each charge that the defect held. A relaxation stops, often at its first step in the second functional, once it is predicted to gain under 4 meV more in the first or 8 meV in the second, and that gain is counted. One that runs out of steps may have up to 50 meV left. The size correction (after Kumagai and Oba) uses a static permittivity of 7.9 to 9.8 by axis.", "Only its likeliest places were calculated, so a lower one may have been missed.", "The remaining notes are on the crystal's structure and ground state.", "The gap of a halide in r²SCAN is typically 25 to 35% too narrow, by our tests."], "caution": "Some of these results are doubtful; see the notes after them.", "structure": {"cell": {"a": 4.942, "c": 4.62}, "sites": [["Li", "2c", "1/3", "2/3", 0], ["Hf", "1b", 0, 0, 0.5], ["F", "6k", 0.3293, 0, 0.2442]], "relaxed_in": "r²SCAN", "starting_structure": "a measured one from the Crystallography Open Database"}, "values": {"stable_charges": null, "transition_levels": null}, "ground_state": {"method": "r²SCAN", "program": "our DFT code", "energy_above_hull_meV_per_atom": 0, "magnetic_order": "none"}, "notes_on_the_results": {"notes": ["VASP then ran HSE06 on two of the defect's structures and on the perfect cell, with the atoms held. Those are the states that were stable in r²SCAN or might become so, and the hybrid hasn't tested any other charge. The valence-band top is the perfect cell's highest level, moved by r²SCAN's step from its k-point to the true top, and the gap of 9.9 eV is HSE06's by our DFT code. These values leave out spin–orbit coupling, which narrows the ground state's gap by 0.08 eV.", "Its levels in HSE06 aren't settled, since not every run finished soundly.", "Counting from the valence-band top, the study from r²SCAN's energies, in the same gap, has (+1/0) at 9.02 eV.", "These further numbers aren't settled. HSE06 has only a state at a charge of +1, and so no level.", "The remaining notes are on the crystal's structure and ground state.", "Learned potentials relaxed some other structures of this formula and put them higher, and DFT didn't calculate them, so one may still be lower."], "on_the_method": {"known_error": "This sort of defect wasn't checked systematically, but donors' levels deeper than 0.1 eV were 0.3 eV from measured ones on average, and anion vacancies' 0.5 eV."}}, "run_times": {"this_property": ["Our DFT code, r²SCAN single point (9 atoms, 5×5×5 k-mesh): 7 s on 4 vCPUs (Intel Xeon).", "Our DFT code, HSE06 single point with band energies (9 atoms, 4×4×4 k-mesh, bands at 2 k-points): 8 s on 16 vCPUs (AMD EPYC).", "Our DFT code, r²SCAN single point with band energies (9 atoms, 252 k-points, bands at 4 k-points): 10 s on 4 vCPUs (Intel Xeon).", "Our DFT code, r²SCAN DFPT Γ-point phonons, permittivity and Born charges with their ground state (9 atoms, 5×5×5 k-mesh, further k-points of its own for the field's response): 13 s on 16 vCPUs (Intel Xeon).", "pydefect, finite-size charge corrections, 8 runs: 2 s each on 4 vCPUs, summing to 16 s.", "Its runs, timed or not, include those on the perfect crystal, and the semilocal search for the defect's structures."]}}